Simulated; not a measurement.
{"material": "amorphous SiO₂/largely crystalline HfO₂ with an oxide layer of 50% Sm and 50% Sr", "family": "dipole layers between amorphous silica and largely crystalline hafnia", "design": {"dopant": "Sm", "codopant": "Sr", "share": 50}, "added_cations_1e14_per_cm2": {"Sm": 3.63, "Sr": 3.63}, "method": "Learned potentials made this structure. NEP89 quenched the two films, and PET-MAD relaxed them, and then, with every mass set to 25 u, melted the middle of the stack at 5000 K, held it at 3200 K for 4.5 ps, cooled it to 1400 K in 9 ps and then to 100 K, and relaxed it. r²SCAN in our DFT code at 500 eV (PAW, Γ point, dipole correction) then relaxed it for up to 12 steps, towards 0.12 eV/Å. Atoms tagged 0 stayed where the potentials put them, and those tagged 2 moved as one body. The undoped stacks' and crystalline oxides' values were calculated beforehand in our DFT code, with the same PAW files. A threshold shift is the vacuum step of a blank, which is the same stack with a layer of HfO₂, less this stack's. The learned potential is poor for open 4f shells, so it melted Y in place of Sm, and only the DFT relaxation tells the two apart. There Sm is trivalent, with its 4f electrons held in the core, so their levels are left out of the gap.", "check_against_measurements": "This method missed its check: for six elements, differences between mean shifts were 0.32 V off, where 0.25 was allowed and predicting no change gives 0.44. That supports a large change's direction, and not its size. The other quantities are unchecked. No measured shift was compared for Sm. Measured with Sr alone, in other stacks: the most negative of five caps of unknown dose (Kirsch et al., Applied Physics Letters, 2008), whose shifts were 0.25 to 0.6 V in size (Sivasubramani et al., VLSI Symposium 2007).", "limits": "There is no silicon channel, gate metal or fixed charge, and the layer was put at the interface by hand. The potentials have no explicit long-range electrostatics. PET-MAD's energies favour large dipoles more than r²SCAN's do, so it probably exaggerates differences between layers. The slab's free faces can set its gap. The melt's height is fixed by an assumed volume for each oxide, which the added thickness mostly repeats.", "note": "This is one small glass. Its step scatters from glass to glass by 0.6 to 1.2 V, depending on the layer, so only the mean of many is a prediction. A state's shares are as our DFT code divides it among the atoms, and another division would give other shares.", "caution": "Some of these results are doubtful; see the notes after them.", "zero_of_the_shifts": "The blank only adds HfO₂ to HfO₂, which should shift nothing, yet its vacuum step lies 0.26 ± 0.05 V from that of the stack with no layer, for an unknown cause. So the zero of these shifts is unsure by about that much, and those from the blank were mostly more negative than the measured ones.", "threshold_shift_of_all_cells_V": {"mean": -0.923, "standard_error": 0.067, "cells": 128, "mean_from_the_stack_with_no_layer": -0.659}, "r2SCAN": {"vacuum_step_hafnia_less_silica_eV": 0.309, "slab_gap_eV": 3.327, "highest_filled_state_shares": {"Si": 0.0, "O": 0.94, "Hf": 0.02, "Sr": 0.0, "Sm": 0.04}, "lowest_empty_state_shares": {"Si": 0.21, "O": 0.7, "Hf": 0.01, "Sr": 0.05, "Sm": 0.02}, "threshold_shift_V": -2.226, "largest_force_left_eV_per_angstrom": 0.28, "dopants": {"Sm": {"effective_coordination_number": 5.58, "oxygen_bond_angstrom": 2.344, "share_of_its_oxygens_on_Si": 0.27, "share_of_its_oxygens_on_Hf": 0.77}, "Sr": {"effective_coordination_number": 3.93, "oxygen_bond_angstrom": 2.451, "share_of_its_oxygens_on_Si": 0.27, "share_of_its_oxygens_on_Hf": 0.73}}, "Si_O_Si_bridges": 44, "oxygens_on_one_Si": 8, "O_O_bonds": 0}, "structure_from_the_learned_potentials": {"cell_angstrom": [10.5, 10.5, 29.0], "elements": "Si Si O O Si O Si O O O O O Si O O O Si O O O O Si O O Si O O O O O Si O O O O O O Si O O Si O O O Si O O O O O O Si O Si O O O Si O Si Si O Si Si Si Si Si O Si O Si O O O O Hf O Hf O O Hf O O Hf Hf Hf O Hf Hf O Hf O O O O O O O O Hf Hf O O O Hf Hf O Hf O O O O O Hf O O Hf Hf O O O Hf O O O O O Hf O O O Hf Hf O O O O Hf Hf Hf O O O O O O O Sr O O O O O Sm Sr Sm O Sr Sm Sm O Sr", "tags": "111011001010100101001111001110011000111011100111001000000111101000000110222122221111121121111222212122212212221121122211112111211122212211212121111111111111111111", "positions_angstrom": [[8.707, 8.816, 11.231], [9.597, 4.134, 11.428], [2.814, 5.518, 11.313], [8.092, 8.083, 7.624], [0.153, 2.682, 8.965], [7.173, 8.369, 11.668], [3.524, 4.917, 7.649], [3.116, 3.634, 6.705], [2.942, 8.046, 9.999], [4.098, 6.416, 5.157], [4.45, 3.425, 11.481], [0.769, 2.7, 5.728], [3.051, 7.154, 11.396], [2.774, 8.664, 6.127], [2.64, 6.227, 7.29], [7.868, 1.7, 9.404], [5.498, 5.743, 5.789], [10.396, 3.95, 9.988], [1.29, 6.825, 5.201], [4.812, 10.078, 5.721], [5.159, 9.24, 10.135], [3.126, 4.053, 10.711], [10.38, 4.718, 12.695], [2.798, 0.213, 10.471], [6.309, 0.128, 5.915], [5.06, 5.32, 7.296], [6.232, 6.64, 10.046], [4.646, 7.366, 11.908], [3.42, 4.388, 9.164], [6.863, 2.955, 7.359], [2.055, 2.389, 6.684], [5.274, 1.928, 9.335], [9.772, 8.628, 12.399], [10.346, 6.828, 7.542], [1.585, 2.335, 8.242], [8.13, 5.674, 8.637], [2.123, 2.81, 10.955], [8.07, 1.466, 11.001], [6.547, 1.812, 11.634], [6.619, 6.899, 5.733], [1.59, 1.247, 10.897], [0.231, 1.351, 9.953], [9.164, 7.883, 9.908], [3.594, 10.123, 8.156], [2.75, 7.057, 5.896], [8.378, 5.243, 11.196], [6.485, 4.04, 10.021], [8.11, 9.26, 15.298], [6.418, 1.572, 5.156], [9.166, 7.465, 5.301], [8.969, 2.625, 11.708], [3.431, 10.082, 6.55], [10.021, 4.987, 5.791], [7.791, 7.989, 6.016], [2.642, 0.963, 6.186], [6.151, 4.342, 5.182], [6.517, 0.387, 7.5], [5.817, 7.951, 10.905], [8.535, 10.446, 11.135], [3.592, 9.534, 9.667], [5.68, 2.803, 10.653], [9.66, 3.036, 7.711], [7.294, 5.416, 9.992], [9.029, 7.041, 8.463], [10.364, 6.546, 5.931], [6.956, 3.012, 5.725], [6.589, 1.735, 8.386], [8.534, 3.008, 5.329], [9.867, 3.431, 6.136], [2.959, 6.424, 15.727], [8.25, 7.702, 15.724], [7.341, 9.453, 5.463], [5.975, 7.375, 23.838], [8.368, 9.124, 21.831], [3.168, 0.374, 23.785], [3.289, 4.582, 16.595], [5.646, 2.124, 22.027], [9.784, 0.37, 22.316], [5.975, 0.375, 23.838], [3.118, 9.125, 21.828], [4.036, 9.021, 19.532], [6.992, 2.609, 18.441], [9.536, 3.641, 20.109], [0.322, 3.845, 18.505], [8.971, 6.292, 18.594], [7.119, 9.124, 23.415], [2.475, 0.191, 14.966], [3.306, 2.201, 19.632], [4.533, 7.374, 22.311], [0.949, 8.468, 14.723], [2.639, 8.543, 15.912], [9.473, 0.24, 20.271], [4.422, 7.085, 20.215], [5.646, 5.624, 22.026], [3.117, 2.125, 21.829], [0.726, 0.371, 23.841], [3.117, 5.627, 21.829], [6.684, 7.259, 15.931], [8.416, 3.875, 23.79], [5.918, 2.856, 16.731], [1.871, 5.621, 23.416], [5.975, 3.875, 23.84], [0.396, 9.123, 22.028], [5.354, 4.796, 17.286], [7.12, 5.623, 23.416], [1.87, 2.122, 23.416], [6.023, 8.821, 19.017], [7.12, 2.123, 23.416], [0.725, 3.872, 23.844], [3.166, 3.874, 23.784], [1.447, 3.696, 16.728], [3.805, 9.068, 17.581], [8.367, 2.125, 21.832], [5.342, 5.437, 19.185], [4.409, 8.799, 15.012], [3.167, 7.374, 23.787], [9.783, 7.372, 22.316], [4.534, 3.875, 22.312], [4.671, 3.852, 20.193], [1.887, 0.901, 19.083], [2.106, 8.062, 19.619], [2.253, 6.046, 19.919], [0.395, 5.622, 22.029], [5.777, 0.891, 16.095], [9.335, 4.742, 17.432], [9.431, 7.937, 19.868], [0.395, 2.122, 22.031], [0.74, 10.352, 14.039], [1.212, 9.637, 17.097], [1.967, 3.822, 19.731], [0.727, 7.372, 23.841], [1.872, 9.121, 23.415], [9.783, 3.872, 22.317], [7.155, 6.144, 19.293], [8.416, 7.374, 23.791], [8.416, 0.373, 23.789], [4.388, 0.427, 20.181], [7.843, 9.19, 19.767], [4.535, 0.376, 22.313], [8.548, 1.964, 19.467], [5.645, 9.125, 22.025], [10.001, 2.003, 18.027], [8.367, 5.626, 21.831], [3.723, 2.531, 17.694], [2.074, 7.653, 12.501], [0.019, 1.268, 15.14], [1.17, 0.776, 12.357], [8.438, 0.91, 16.203], [9.06, 6.629, 14.797], [8.886, 7.715, 17.259], [0.451, 5.869, 19.109], [4.317, 3.51, 15.237], [3.352, 5.695, 18.37], [0.189, 6.949, 13.327], [4.521, 1.217, 14.109], [1.667, 1.297, 16.834], [7.407, 3.083, 15.52], [9.463, 4.124, 15.135], [5.868, 9.262, 16.651], [0.608, 9.535, 19.129], [7.946, 0.041, 18.395], [5.07, 6.542, 14.405]]}, "structure_after_r2SCAN": {"cell_angstrom": [10.5, 10.5, 29.0], "elements": "Si Si O O Si O Si O O O O O Si O O O Si O O O O Si O O Si O O O O O Si O O O O O O Si O O Si O O O Si O O O O O O Si O Si O O O Si O Si Si O Si Si Si Si Si O Si O Si O O O O Hf O Hf O O Hf O O Hf Hf Hf O Hf Hf O Hf O O O O O O O O Hf Hf O O O Hf Hf O Hf O O O O O Hf O O Hf Hf O O O Hf O O O O O Hf O O O Hf Hf O O O O Hf Hf Hf O O O O O O O Sr O O O O O Sm Sr Sm O Sr Sm Sm O Sr", "tags": "111011001010100101001111001110011000111011100111001000000111101000000110222122221111121121111222212122212212221121122211112111211122212211212121111111111111111111", "positions_angstrom": [[8.591, 8.762, 11.237], [9.573, 3.933, 11.43], [2.622, 5.539, 11.318], [8.092, 8.083, 7.624], [0.148, 2.602, 8.962], [7.088, 8.29, 11.696], [3.524, 4.917, 7.649], [3.116, 3.634, 6.705], [2.886, 8.036, 9.915], [4.098, 6.416, 5.157], [4.45, 3.574, 11.433], [0.769, 2.7, 5.728], [2.888, 7.198, 11.363], [2.774, 8.664, 6.127], [2.64, 6.227, 7.29], [7.861, 1.641, 9.378], [5.498, 5.743, 5.789], [10.36, 3.838, 9.994], [1.29, 6.825, 5.201], [4.812, 10.078, 5.721], [5.141, 9.155, 10.129], [3.055, 4.093, 10.716], [10.4, 4.301, 12.722], [2.871, 0.212, 10.475], [6.309, 0.128, 5.915], [5.06, 5.32, 7.296], [6.218, 6.534, 10.137], [4.485, 7.32, 11.884], [3.371, 4.439, 9.169], [6.863, 2.955, 7.359], [2.055, 2.389, 6.684], [5.244, 1.991, 9.279], [9.65, 8.624, 12.417], [10.346, 6.828, 7.542], [1.585, 2.335, 8.242], [8.13, 5.674, 8.637], [2.146, 2.775, 10.953], [7.932, 1.378, 10.976], [6.416, 1.738, 11.568], [6.619, 6.899, 5.733], [1.622, 1.198, 10.935], [0.275, 1.274, 9.952], [9.122, 7.839, 9.931], [3.594, 10.123, 8.156], [2.75, 7.057, 5.896], [8.486, 5.203, 11.215], [6.599, 3.976, 10.061], [7.537, 8.556, 15.186], [6.418, 1.572, 5.156], [9.166, 7.465, 5.301], [8.841, 2.495, 11.697], [3.431, 10.082, 6.55], [10.021, 4.987, 5.791], [7.791, 7.989, 6.016], [2.642, 0.963, 6.186], [6.151, 4.342, 5.182], [6.517, 0.387, 7.5], [5.725, 7.853, 10.952], [8.4, 10.366, 11.082], [3.591, 9.503, 9.654], [5.627, 2.83, 10.631], [9.66, 3.036, 7.711], [7.353, 5.382, 10.03], [9.029, 7.041, 8.463], [10.364, 6.546, 5.931], [6.956, 3.012, 5.725], [6.589, 1.735, 8.386], [8.534, 3.008, 5.329], [9.867, 3.431, 6.136], [2.536, 5.733, 15.65], [7.875, 7.034, 15.591], [7.341, 9.453, 5.463], [5.337, 6.77, 23.801], [7.729, 8.518, 21.793], [2.529, -0.231, 23.748], [2.8, 3.907, 16.566], [5.008, 1.519, 21.99], [9.146, -0.235, 22.279], [5.336, -0.23, 23.801], [2.48, 8.52, 21.791], [3.34, 8.45, 19.501], [6.475, 1.735, 18.372], [8.948, 3.071, 20.048], [-0.221, 3.204, 18.4], [8.423, 5.674, 18.411], [6.48, 8.518, 23.378], [2.23, -0.502, 14.876], [2.722, 1.572, 19.607], [3.895, 6.769, 22.274], [0.609, 7.908, 14.614], [2.261, 7.864, 15.837], [8.69, -0.369, 20.218], [3.778, 6.495, 20.16], [5.008, 5.018, 21.989], [2.479, 1.52, 21.792], [0.087, -0.234, 23.804], [2.479, 5.022, 21.792], [6.413, 6.432, 16.026], [7.777, 3.27, 23.753], [5.506, 2.214, 16.654], [1.232, 5.016, 23.379], [5.336, 3.27, 23.802], [-0.243, 8.518, 21.991], [4.832, 4.102, 17.296], [6.482, 5.018, 23.379], [1.232, 1.517, 23.379], [5.36, 8.305, 19.098], [6.481, 1.518, 23.379], [0.087, 3.267, 23.807], [2.528, 3.269, 23.747], [0.9, 3.094, 16.638], [3.278, 8.462, 17.534], [7.729, 1.52, 21.794], [4.75, 4.86, 19.171], [4.062, 7.975, 15.006], [2.529, 6.769, 23.75], [9.144, 6.767, 22.279], [3.896, 3.27, 22.275], [4.094, 3.246, 20.146], [1.359, 0.218, 19.022], [1.44, 7.434, 19.528], [1.648, 5.434, 19.851], [-0.243, 5.017, 21.992], [5.334, 0.274, 16.021], [8.748, 4.035, 17.341], [8.756, 7.213, 19.842], [-0.244, 1.517, 21.994], [0.583, 9.782, 13.75], [0.753, 8.987, 16.927], [1.374, 3.185, 19.668], [0.088, 6.767, 23.804], [1.233, 8.516, 23.378], [9.145, 3.266, 22.28], [6.563, 5.607, 19.092], [7.778, 6.769, 23.754], [7.778, -0.232, 23.752], [3.785, -0.166, 20.163], [7.22, 8.521, 19.749], [3.896, -0.23, 22.276], [8.036, 1.417, 19.493], [5.007, 8.52, 21.988], [9.463, 1.32, 18.029], [7.729, 5.021, 21.794], [3.172, 1.909, 17.661], [1.794, 7.792, 12.312], [-0.334, 0.53, 14.873], [1.247, 0.659, 12.375], [8.093, 0.202, 16.066], [8.612, 6.079, 14.467], [8.792, 6.962, 16.975], [-0.138, 5.218, 18.994], [3.882, 2.85, 15.188], [2.789, 5.055, 18.319], [-0.151, 6.568, 13.111], [4.138, 0.632, 14.036], [1.314, 0.643, 16.72], [7.012, 2.438, 15.457], [9.077, 3.582, 15.041], [5.517, 8.598, 16.717], [-0.172, 8.883, 18.862], [7.651, -1.156, 18.056], [4.764, 5.769, 14.506]]}, "notes_on_the_results": {"known_limit": "Where our DFT code holds a lanthanide's 4f shell in the core, it uses pslibrary's PAW files with an added f projector. That projector was set by agreement with VASP, so a repeat in VASP isn't wholly independent. "}, "run_times": ["melt and quench of 2 cells with the learned potential PET-MAD, 64 runs (162 atoms): 2,085 to 5,682 s each on 4 vCPUs (AMD EPYC, Intel Xeon).", "r²SCAN relaxation in our DFT code, 128 runs (162 atoms): 158 to 825 s each on 16 vCPUs (AMD EPYC, Intel Xeon).", "HSE06 single point in our DFT code, 4 runs (162 atoms): 717 to 1,024 s each on 16 vCPUs (Intel Xeon)."]}